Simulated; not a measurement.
{"formula": "La3Co2Zn4", "space_group": "C2/m", "property": "magnetocrystalline anisotropy and orbital moments", "method": {"name": "r²SCAN with spin–orbit coupling, in the projected form, by second variation, summed by tetrahedra", "program": "dft", "known_error": "On 20 ferromagnetic metals in our tests, given their measured structures and orders, it had the measured easy direction for 16 and the anisotropy constant within a factor of two for 10, but another order can reverse its sign. r²SCAN has no unique form for spins that can tilt. On 60 random magnets with small cells, in the DFT code but with smearing, older PAW data and coarser k-meshes, the spin–orbit part in its multicollinear form, which we trust less, differed from the projected form's by a median of 21%, and had the other sign for 6. In the projected form, second variation came within 10% of self-consistent runs for 56 of the 58 of those that had both."}, "notes": ["These values belong to the calculated collinear order, which may well not be the real one, and another order would have others.", "The anisotropy is for 0 K, and includes the dipolar energy. We haven't tested the orbital moments against measurements.", "An element's sites are numbered as they come in the structure.", "The remaining notes are on the crystal's structure and ground state.", "r²SCAN puts the magnetic metals Cr, Fe and Co too low in energy beside many of their compounds, so one that has been made can seem unstable, most of all where that element is among its competing phases.", "r²SCAN can give a metal moments that are too large, or that the real one lacks, and can choose the wrong order."], "structure": {"cell": {"a": 10.975, "b": 4.429, "c": 8.461, "beta": 106.26}, "sites": [["La", "2a", 0, 0, 0], ["La", "4i", 0.3301, 0, 0.3446], ["Co", "4i", 0.3944, 0, 0.7247], ["Zn", "4i", 0.0532, 0, 0.3805], ["Zn", "4i", 0.2826, 0, 0.9421]], "relaxed_in": "r²SCAN", "starting_structure": "a calculated one from the Alexandria database"}, "values": {"anisotropy_constant_MJ_per_m3": 0.089, "anisotropy_energy_meV_per_magnetic_atom": 0.055, "easy_axis": "[−0.27 0 1]", "hard_axis": "b", "direction_is_clear_of_the_k_point_error": true, "orbital_moments_μB": {"spins along [−0.27 0 1]": {"La2": -0.012, "Co": 0.087, "Zn1": -0.002}, "spins along [403]": {"La2": -0.003, "Co": 0.086, "Zn1": -0.003}}}, "ground_state": {"method": "r²SCAN", "program": "dft", "energy_above_hull_meV_per_atom": 116, "magnetic_order": "antiferromagnetic"}, "notes_on_the_results": {"notes": ["In the calculated order, spins are parallel out to 4.43 Å, and opposed in all of the Co–Co pairs at 4.59 Å and in all at 4.76 Å. The real crystal's pattern can be another.", "Spin–orbit coupling is added to the collinear state by second variation. In r²SCAN the spin moments within atomic spheres are La2 ±0.05, Co ±1.59, Zn1 ±0.03 μB.", "The easiest direction is [−0.27 0 1]. Spins along [403] cost 0.055 meV per magnetic atom more, and along b, the hardest, 0.166. The barrier between the first two is K = 0.089 MJ/m³, to within about 0.029 from the k-points and how they are summed.", "In meV per magnetic atom, the energy along [403] less that along [−0.27 0 1] is made of +0.071 from spin–orbit coupling in second variation with smearing, −0.015 from removing the smearing and −0.001 from the dipolar fields between the atoms (without a sample's shape). Half the change in each element's spin–orbit energy is La +0.079, Co +0.027, Zn −0.022. That splits what two elements cause together equally between them, and would add up to the first part if second order were exact.", "Orbital moments are means over a site's atoms, projected on orthogonalised (Löwdin) atomic orbitals, in second variation, and positive where parallel to the atom's spin.", "The dipolar part is summed over the spin density of the run without spin–orbit coupling. It leaves out each atom's field on itself, taking an atom to be all the points that lie nearest to it. With touching spheres as the atoms, it would be +0.001 meV per magnetic atom, in place of −0.001.", "In its projected form, r²SCAN sees the spin density only along the direction that is being tested, so a tilt of the spins away from that direction has no exchange field.", "The finest k-mesh has 6,480 points. The directions' energies are summed on it by tetrahedra, which have no smearing but converge more slowly with the k-mesh. The density, the spin and orbital moments and the elements' shares have a Gaussian smearing of 0.1 eV. The PAW data and the cutoff, of 561 eV, are the defaults of the DFT code."]}, "run_times": {"this_property": ["r²SCAN single point (9 atoms, 240 k-points, spin-polarised): 61 s on 8 vCPUs (Intel Xeon).", "NumPy and SciPy, dipolar sum over the spin density: 4 s on 8 vCPUs (Intel Xeon).", "r²SCAN single point with force-theorem magnetic anisotropy, continued from the converged state, 2 runs (9 atoms, 240 k-points, spin-polarised): 6.8 min (1,920-point k-mesh for the non-self-consistent bands) and 15 min (6,480-point k-mesh for the non-self-consistent bands) on 8 vCPUs (Intel Xeon).", "Together these used 3.0 vCPU-hours."]}}